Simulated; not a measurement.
{"fragment": "SiF3CH3", "formula": "SiCH3F3", "face": "Ru(0001)", "about": "Part of a network of reactions for the thermal atomic layer deposition of Ru on itself. The slab was cut from the crystal at rev-vdW-DF2's lattice (a = 2.711, c = 4.276 Å), and is 6.4 Å thick, with its lowest 50% of atoms held. In rev-vdW-DF2's tests of this slab with Cl, CO and an adatom, a finer k-mesh than the energies' moved an energy of adsorption by up to 0.01 eV (0.5%), a wider cell (where the site was the same) by 0.01 eV (0.6%), and more held layers by 0.07 eV (3.3%), where the percentages are of those energies' mean size.", "method": "Plane-wave PAW DFT. rev-vdW-DF2 made the structures and vibrations, from starts that learned potentials proposed, and r²SCAN+rVV10, optB88-vdW and RPBE are single points on those structures. optB88-vdW is close kin to rev-vdW-DF2, so their agreement shows little, and RPBE has no dispersion, so it binds large fragments too weakly. A star marks what is adsorbed. Each fragment is alone in its cell on a clean face, where a film that grows is crowded and rough. Energies are electronic, with no zero-point energy unless they say so. The slab is Ru64, with its lowest 32 atoms held, in a cell of 1.02 nm² by 25 Å, with a dipole correction. Its k-mesh is 2×2 shifted for structures and 3×3 shifted for energies, which are extrapolated from a Gaussian smearing of 0.2 eV. Each energy had a search for lower electronic states. rev-vdW-DF2's also tested for a magnet, and the other methods have spin only where it found one. Free molecules and solids were relaxed in rev-vdW-DF2 too, in cells and meshes of their own, and each method has one cutoff for them and the slab. Atoms count as bonded within 1.22 times the sum of their covalent radii plus 0.1 Å, and hollows of different stacking aren't told apart. Wavenumbers are with the slab held still, so by the reduced mass the stretch of a bond to one of its atoms is too low, by up to about half where that atom is much the lighter.", "search": "The learned potential PET-MAD relaxed 112 starts, which were made by bringing the free molecule down onto the face, so a form that lies behind a barrier isn't among them. It then tried 96 changes to the lowest. Another learned potential relaxed 144 more starts. DFT relaxed 5 of the proposed structures.", "known_errors": ["Against 9 binding energies of H, O and small molecules on Ru, Rh and Ir, derived from measurements, the mean absolute error was 0.33 eV (29% of the mean size) in rev-vdW-DF2, 0.49 (43%) in r²SCAN+rVV10, 0.33 (29%) in optB88-vdW and 0.29 (25%) in RPBE. In rev-vdW-DF2, all of them were too strong. RPBE's error is mostly that of NH₃ and two alkanes, which it binds too weakly or not at all. In rev-vdW-DF2, 7 differences between them of over 0.2 eV (0.61 on average) were 25% off, and 100% had the right sign. So rev-vdW-DF2 missed our pass mark (0.2 eV and 25%, with differences under 50% off and 85% right in sign). Trends between faces are barely tested. No measured case had a halogen, a precursor or a large ligand, or was on Mo or a compound.", "A random 75 early fragments were searched again, about three times as hard and from another seed. In rev-vdW-DF2 that found a state over 0.1 eV lower (3% of a mean formation energy) in 6 of them, by at most 0.8 eV. The larger ones among them had had about 50 to 65 starts on PET-MAD, where later ones have 112."], "adsorption_energy_eV": {"reaction": "SiF3CH3(g) → SiF3CH3*", "rev-vdW-DF2": -0.29, "r²SCAN+rVV10": -0.44, "optB88-vdW": -0.39, "RPBE": 0.2, "range": "0.64 eV, 194% of their mean size (0.15 eV without RPBE)", "signs": "differ, but only by RPBE's"}, "formation_energy_eV": {"reaction": "CH4(g) + SiH4(g) + 3 HF(g) → SiF3CH3* + 4 H2(g)", "rev-vdW-DF2": -4.16, "r²SCAN+rVV10": -4.56, "optB88-vdW": -4.41, "RPBE": -3.18, "range": "1.38 eV, 34% of their mean size (0.40 eV without RPBE)", "signs": "agree"}, "desorption": {"about": "Whole, by detailed balance with an ideal gas, assuming that every collision sticks with no barrier, on 15 sites a nm². It may react sooner. The adsorbate's atoms vibrate harmonically on a rigid slab, with imaginary modes and those under 50 cm⁻¹ raised to that, which understates the entropy of what is loosely bound.", "°C": [200, 300, 400], "rev-vdW-DF2_zero_point_change_on_adsorbing_eV": 0.0, "free_energy_of_adsorption_at_10_Pa_eV": {"rev-vdW-DF2": [0.82, 1.04, 1.26], "r²SCAN+rVV10": [0.68, 0.9, 1.11], "optB88-vdW": [0.73, 0.94, 1.16]}, "log10_rate_constant_per_s": {"rev-vdW-DF2": [12.7, 13.0, 13.2], "r²SCAN+rVV10": [11.1, 11.8, 12.2], "optB88-vdW": [11.6, 12.2, 12.5], "range": [1.6, 1.2, 1.0]}, "unbound_at_this_structure_or_too_weakly_bound_for_a_rate_in": ["RPBE"]}, "in_rev-vdW-DF2": {"bonded": "no bond to the slab", "bonds_to_the_slab_Å": "none, and the nearest contact is 2.91 Å", "own_bonds_Å": {"C1–H2": 1.1, "C1–H3": 1.1, "C1–H4": 1.1, "C1–Si5": 1.83, "Si5–F6": 1.6, "Si5–F7": 1.6, "Si5–F8": 1.59}, "bader_charge_e": -0.08, "bader_charges_e": {"C1": -0.79, "H2": 0.04, "H3": 0.04, "H4": 0.04, "Si5": 3.17, "F6": -0.87, "F7": -0.87, "F8": -0.84}, "work_function_eV": {"clean": 5.3, "with_it": 5.04}, "largest_move_of_a_slab_atom_Å": 0.01, "wavenumbers_cm-1": "10i 10 21 35 43 45 122 207 209 300 314 359 666 763 767 855 903 934 1261 1389 1395 2923 3005 3037", "structure_Å": "C1 0.00 0.00 3.89; H2 0.12 -0.96 4.42; H3 -0.75 0.60 4.42; H4 -0.38 -0.21 2.88; Si5 1.59 0.90 3.80; F6 1.46 2.29 3.03; F7 2.72 0.06 3.03; F8 2.18 1.23 5.24"}, "run_times": ["a search for a fragment's poses with the learned potential PET-MAD (72 atoms): 574 s on 16 vCPUs (Intel Xeon).", "relaxations with a learned potential, and not DFT (72 atoms): 10 s on one shared H100.", "rev-vdW-DF2 relaxation of a slab, 6 runs (64 to 72 atoms): 29 to 183 s each on 16 vCPUs (AMD EPYC, Intel Xeon).", "rev-vdW-DF2 single point on a slab, with a search for lower electronic states, 3 runs (64 to 72 atoms): 18 to 378 s each on 16 vCPUs (AMD EPYC).", "r²SCAN+rVV10 single point on a slab, with a search for lower electronic states, 2 runs (64 to 72 atoms): 115 to 572 s each on 16 vCPUs (AMD EPYC, Intel Xeon).", "optB88-vdW single point on a slab, with a search for lower electronic states, 2 runs (64 to 72 atoms): 35 to 170 s each on 16 vCPUs (AMD EPYC, Intel Xeon).", "RPBE single point on a slab, with a search for lower electronic states, 2 runs (64 to 72 atoms): 31 to 89 s each on 16 vCPUs (AMD EPYC, Intel Xeon).", "rev-vdW-DF2 force constants of an adsorbate by finite differences in the DFT code, 2 runs (72 atoms): 417 to 456 s each on 16 vCPUs (AMD EPYC)."]}